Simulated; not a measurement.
{"formula": "BaAgIn2Sn", "space_group": "I4mm", "property": "Mössbauer parameters", "of": {"nucleus": "119Sn"}, "method": {"name": "r²SCAN", "program": "dft", "known_error": "In our tests its isomer shifts missed 27 measured ones by 0.12 mm/s on average, and its splittings were typically a quarter off, and too large for tin(II)."}, "notes": ["The parameters are for atoms at rest. Velocities are for the γ ray of 23.87 keV. The splitting has the sign of eQVzz, for the excited level's tabulated quadrupole moment Q of −132 mb (Stone, IAEA, INDC(NDS)-0833, 2021).", "The isomer shift is against CaSnO₃ or SnO₂, from the density at the nucleus by a straight line that is fitted to the measured shifts of 27 sites. How well it ranks similar crystals hasn't been tested.", "Spin–orbit coupling is left out, which can move the gradients at and beside In and Sn. In our tests it moved some heavy elements' by next to nothing, and Bi's in Bi₂Se₃ by over half."], "values": {"sites": {"Sn": {"isomer_shift_mm_per_s": 2.03, "quadrupole_splitting_mm_per_s": 0.31, "Vzz_1e21_V_per_m2": -3.75, "asymmetry": 0, "Vzz_axis": "along c (towards a neighbouring Ag)"}}}, "structure": {"cell": {"a": 4.792, "c": 12.408}, "sites": [["Ba", "2a", 0, 0, 0], ["Ag", "2a", 0, 0, 0.3849], ["In", "4b", 0, 0.5, 0.2609], ["Sn", "2a", 0, 0, 0.6095]], "relaxed_in": "r²SCAN", "starting_structure": "a calculated one from the Open Quantum Materials Database"}, "ground_state": {"method": "r²SCAN", "program": "dft", "energy_above_hull_meV_per_atom": 0, "magnetic_order": "none"}, "notes_on_the_results": {"notes": ["By Löwdin's projections, Sn's valence shell holds 1.36 s and 2.89 p electrons, of which the p orbital along the axis of Vzz holds 1.03 electrons, and the two across it 0.93 each on average. These counts move charge from anions to cations, so they compare only between sites with like neighbours, and to about 0.03 electron. In our tests an imbalance of under 0.2 electron followed the gradient poorly. In a few test crystals an s electron was worth about +3.6 mm/s of shift, and a p electron −0.4."]}, "run_times": {"this_property": ["r²SCAN single point with electric field gradients (5 atoms, 3,087 k-points): 19 s on 16 vCPUs (Intel Xeon).", "r²SCAN single point with electric field gradients (5 atoms, 1,600 k-points): 27 s on 4 vCPUs (AMD EPYC).", "r²SCAN single point (5 atoms, 800 k-points): 29 s on 4 vCPUs (AMD EPYC).", "Together these used 8.8 vCPU-minutes."]}}